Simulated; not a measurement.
{"formula": "Rb2NaCu2F7", "space_group": "I4/mmm", "property": "electric field gradients and quadrupole couplings", "method": {"name": "r²SCAN+U (U = 3 eV on Cu)", "program": "dft", "known_error": "In our tests on 74 crystals, none a known magnet or with a U, 83 quadrupole couplings lay typically 10% from the measured ones, but small ones can be far off, and in four salts with nearly degenerate d orbitals Fe's Mössbauer splittings were mostly 1.6 to 3 times too large."}, "notes": ["The gradients are for atoms at rest. Vzz is the tensor's principal value of largest size. A coupling is the size of eQVzz/h, for the isotope's tabulated quadrupole moment Q (Stone, IAEA, INDC(NDS)-0833, 2021). A site's number counts its element's sites in the structure's order.", "The gradients are those of the magnetic state, whose order, uneven filling of the orbitals or slight distortion can give a site a gradient or an asymmetry that the structure's symmetry forbids. Where it makes a site's atoms differ, the largest is given. An NQR line leaves out the hyperfine field of that order, which would split it.", "The remaining notes are on the crystal's structure and ground state.", "In our tests on five chlorides and bromides, the gap in r²SCAN with a U was up to 1.5 eV too narrow. We have tested no fluoride, whose gap may be several eV too narrow.", "r²SCAN+U can choose the wrong magnetic order, or give one to a crystal that really has none."], "caution": "The crystal's structure or ground state is in some doubt; see the notes after the results.", "values": {"sites": {"Rb": {"Vzz_1e21_V_per_m2": -0.63, "asymmetry": 0.0, "isotope": "87Rb", "quadrupole_coupling_size_MHz": 2.03, "highest_NQR_line_MHz": 1.02}, "Na": {"Vzz_1e21_V_per_m2": 0.068, "asymmetry": 0.0, "isotope": "23Na", "quadrupole_coupling_size_MHz": 0.172, "highest_NQR_line_MHz": 0.086}, "Cu": {"Vzz_1e21_V_per_m2": 29.4, "asymmetry": 0.0, "Vzz_axis": "along c (towards a neighbouring F)", "isotope": "63Cu", "quadrupole_coupling_size_MHz": 157, "highest_NQR_line_MHz": 78.3}, "F1": {"Vzz_1e21_V_per_m2": 15.1, "asymmetry": 0.0}, "F2": {"Vzz_1e21_V_per_m2": 8.39, "asymmetry": 0.0}, "F3": {"Vzz_1e21_V_per_m2": 8.0, "asymmetry": 0.11}}}, "structure": {"cell": {"a": 4.141, "c": 20.704}, "sites": [["Rb", "4e", 0, 0, 0.1795], ["Na", "2a", 0, 0, 0], ["Cu", "4e", 0, 0, 0.4091], ["F", "2b", 0, 0, 0.5], ["F", "4e", 0, 0, 0.3171], ["F", "8g", 0, 0.5, 0.0859]], "relaxed_in": "r²SCAN+U (U = 3 eV on Cu)", "starting_structure": "a calculated one from the Alexandria database"}, "ground_state": {"method": "r²SCAN+U", "program": "dft", "energy_above_hull_meV_per_atom": 68, "magnetic_order": "antiferromagnetic"}, "notes_on_the_results": {"notes": ["By Löwdin's projections, Cu's d orbitals hold 9.15 electrons, and dxy + dx²−y² − (dxz + dyz)/2 − dz² is +0.81, with z along the axis of Vzz. These counts move charge from anions to cations, so they compare only between sites with like neighbours, and to about 0.03 electron. A positive imbalance makes Vzz more positive, but uneven p orbitals, which aren't counted, often outweigh it.", "The remaining notes are on the crystal's structure and ground state.", "In rougher runs, whose k-points may differ, another magnetic order lies only 2.8 meV per Cu above the one that is given, and has a gap in r²SCAN+U that is about 0.5 eV narrower.", "The electrons with a U may settle in several states, and this is the lowest that a search found in this cell."]}, "run_times": {"this_property": ["r²SCAN+U single point with electric field gradients (24 atoms, 160 k-points, spin-polarised): 38 s on 16 vCPUs (Intel Xeon).", "r²SCAN+U single point (24 atoms, 160 k-points, spin-polarised): 1.7 min on 16 vCPUs (Intel Xeon).", "Together these used 37 vCPU-minutes."]}}